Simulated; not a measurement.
{"step": "CH2C(O)O* → CHC(O)O* + H*", "face": "Ir(111)", "about": "Part of a network of reactions for the thermal atomic layer deposition of Ir on itself. The slab was cut from the crystal at rev-vdW-DF2's lattice (a = 3.859 Å), and is 11.1 Å thick, with its lowest 67% of atoms held. In rev-vdW-DF2's tests of this slab with Cl, CO and an adatom, a finer k-mesh than the energies' moved an energy of adsorption by up to 0.02 eV (1.0%), a wider cell (where the site was the same) by 0.05 eV (2.3%), and more held layers by 0.06 eV (2.9%), where the percentages are of those energies' mean size.", "method": "Plane-wave PAW DFT in our DFT code. rev-vdW-DF2 made the structures and vibrations, from starts that learned potentials proposed, and r²SCAN+rVV10, optB88-vdW and RPBE are single points on those structures. optB88-vdW is close kin to rev-vdW-DF2, so their agreement shows little, and RPBE has no dispersion, so it binds large fragments too weakly. A star marks what is adsorbed. Each fragment is alone in its cell on a clean face, where a film that grows is crowded and rough. Energies are electronic, with no zero-point energy unless they say so. The slab is Ir96, with its lowest 64 atoms held, in a cell of 1.03 nm² by 27.5 Å, with a dipole correction. Its k-mesh is 2×2 shifted for structures and 3×3 shifted for energies, which are extrapolated from a Gaussian smearing of 0.2 eV. Each energy had a search for lower electronic states. rev-vdW-DF2's also tested for a magnet, and the other methods have spin only where it found one. Wavenumbers are with the slab held still, so by the reduced mass the stretch of a bond to one of its atoms is too low, by up to about half where that atom is much the lighter. Reactants and products are each at their lowest found, and apart, from runs that aren't among those timed here. Atoms count as bonded within 1.22 times the sum of their covalent radii plus 0.1 Å, and hollows of different stacking aren't told apart.", "search": "The learned potential PET-MAD began 18 scans and 40 guesses with the bonds half made, and refined the lowest, which it also tried at 24 other places. Another learned potential climbed from 32 copies of the lowest tops. DFT tried 1 of the lowest paths, and a lower one may exist. Moves between sites and conformers are taken to be faster than the step. One calculator jumped between all these structures, which is the likely cause of any warning on its trajectory's energy.", "known_errors": ["Against 15 barriers of small molecules on Ru, Rh, Ir and NiAl, derived from measurements (three are those of functionals that match molecular beams, one of them RPBE), the mean absolute error was 0.41 eV (46% of the mean size) in rev-vdW-DF2, 0.50 (55%) in r²SCAN+rVV10, 0.35 (39%) in optB88-vdW and 0.16 (18%) in RPBE. On average rev-vdW-DF2 put the 7 from the gas 0.56 eV (77%) too low, the 5 splittings on the surface 0.29 eV (31%) too low and the 3 recombinations 0.28 eV (22%) too high. In rev-vdW-DF2, 29 differences between them of over 0.2 eV (0.87 on average) were 58% off, and 86% had the right sign. So rev-vdW-DF2 missed our pass mark (0.2 eV and 25%, with differences under 50% off and 85% right in sign). RPBE met it. Trends between faces are barely tested. No measured case had a halogen, a precursor or a large ligand, or was on Mo or a silicide.", "A random 162 steps were searched again on PET-MAD alone, about three times as hard and from another seed. In rev-vdW-DF2 its top was over 0.1 eV lower (about 14% of a typical barrier) in 24, and that much higher in 11. Only 10 of the lower ones were converged saddles that lead to the products, and those were at most 0.5 eV lower.", "As a test of the program alone, VASP made r²SCAN+rVV10 single points on the same structures for 1099 steps of smaller fragments without spin. Its barriers differed from our DFT code's by a mean 0.004 eV (0.6% of their mean size), and by at most 0.03."], "outcome": "The top is a saddle that was converged on DFT's forces, with a negative curvature along its mode. DFT relaxations from its two sides gave the structures before and after it. Those could stop at 0.05 eV/Å, so either may be a shelf and no true minimum.", "top_above_the_reactants_eV": {"rev-vdW-DF2": 0.65, "r²SCAN+rVV10": 0.77, "optB88-vdW": 0.71, "RPBE": 0.45, "range": "0.32 eV, 50% of their mean size (0.12 eV without RPBE)"}, "reaction_energy_eV": {"rev-vdW-DF2": 0.13, "r²SCAN+rVV10": 0.24, "optB88-vdW": 0.16, "RPBE": -0.07, "range": "0.31 eV, 207% of their mean size (0.11 eV without RPBE)", "signs": "differ, but only by RPBE's"}, "rates": {"about": "By transition-state theory, at kT/h over the highest in free energy of the top and the two sides, with no tunnelling, diffusion or count of equivalent paths. Where two fragments meet, a constant is per site, and is to be multiplied by both coverages. The adsorbate's atoms vibrate harmonically on a rigid slab, with imaginary modes and those under 50 cm⁻¹ raised to that, which understates the entropy of what is loosely bound.", "°C": [200, 300, 400], "forward": {"rev-vdW-DF2_zero_point_change_to_the_top_eV": -0.14, "rev-vdW-DF2_prefactor_over_the_top_at_300_°C_per_s": "2.4e+13", "log10_rate_constant_per_s": {"rev-vdW-DF2": [7.8, 8.9, 9.6], "r²SCAN+rVV10": [6.6, 7.9, 8.8], "optB88-vdW": [7.3, 8.4, 9.2], "RPBE": [10.0, 10.6, 11.1], "range": [3.4, 2.7, 2.3], "range_without_RPBE": [1.2, 1.0, 0.8]}}, "backward": {"rev-vdW-DF2_zero_point_change_to_the_top_eV": -0.01, "rev-vdW-DF2_prefactor_over_the_top_at_300_°C_per_s": "5.8e+12", "log10_rate_constant_per_s": {"rev-vdW-DF2": [7.3, 8.2, 8.9], "r²SCAN+rVV10": [7.2, 8.2, 8.9], "optB88-vdW": [7.0, 8.0, 8.7], "RPBE": [7.3, 8.3, 9.0], "range": [0.3, 0.3, 0.3], "range_without_RPBE": [0.3, 0.2, 0.2]}}}, "in_rev-vdW-DF2": {"apart": {"CH2C(O)O*": "C to 1 Ir; O to 1 Ir (×2)", "CHC(O)O*": "C to 2 Ir; O to 1 Ir", "H*": "H to 1 Ir"}, "along_the_path": {"before": {"eV_against_the_top_on_the_structures_mesh": -0.09, "parting_C1–H2_Å": 1.21, "bonded": "C to 2 Ir; H to 1 Ir; O to 1 Ir"}, "top": {"eV_against_the_top_on_the_structures_mesh": 0.0, "parting_C1–H2_Å": 1.48, "bonded": "C to 2 Ir; H to 1 Ir; O to 1 Ir"}, "after": {"eV_against_the_top_on_the_structures_mesh": -0.43, "parting_C1–H2_Å": 2.8, "bonded": "C to 2 Ir; H to 2 Ir; O to 1 Ir"}}, "at_the_top": {"bonds_to_the_slab_Å": {"C1–Ir(s)": [2.1, 2.22], "H2–Ir(s)": [1.66], "O5–Ir(s)": [2.02]}, "own_bonds_Å": {"C1–H3": 1.1, "C1–C4": 1.52, "C4–O5": 1.33, "C4–O6": 1.22}, "bader_charge_e": -0.59, "bader_charges_e": {"C1": -0.24, "H2": 0.04, "H3": 0.09, "C4": 1.58, "O5": -0.99, "O6": -1.06}, "work_function_eV": {"clean": 5.75, "with_it": 6.36}, "d_band_centre_of_the_bonded_atoms_when_clean_eV": -2.13, "largest_move_of_a_slab_atom_Å": 0.13, "wavenumbers_cm-1": "681i 66 134 160 286 333 363 486 643 684 729 864 1012 1117 1169 1667 1918 2988", "structure_Å": "C1 0.00 0.00 1.78; H2 1.48 -0.05 1.80; H3 -0.09 -0.91 2.39; C4 -0.16 1.23 2.65; O5 0.05 2.41 2.06; O6 -0.45 1.13 3.83; Ir(s) 1.49 0.02 0.13; Ir(s) -1.25 0.02 0.10; Ir(s) 0.10 2.46 0.05"}}, "run_times": ["a search for a fragment's poses with the learned potential PET-MAD (102 atoms): 295 s on 16 vCPUs (AMD EPYC).", "a search for a step's saddles with the learned potential PET-MAD (102 atoms): 1,234 s on 16 vCPUs (AMD EPYC).", "rev-vdW-DF2 search for a saddle and its ends in our DFT code, with the learned potential PET-MAD choosing the steps (102 atoms): 460 s on 16 vCPUs (AMD EPYC).", "rev-vdW-DF2 relaxation of a slab in our DFT code (96 atoms): 58 s on 16 vCPUs (AMD EPYC).", "rev-vdW-DF2 single point on a slab in our DFT code, with a search for lower electronic states, 3 runs (96 to 102 atoms): 30 to 457 s each on 16 vCPUs (AMD EPYC).", "r²SCAN+rVV10 single point on a slab in our DFT code, with a search for lower electronic states, 2 runs (96 to 102 atoms): 206 to 231 s each on 16 vCPUs (AMD EPYC).", "optB88-vdW single point on a slab in our DFT code, with a search for lower electronic states, 2 runs (96 to 102 atoms): 52 to 68 s each on 16 vCPUs (AMD EPYC).", "RPBE single point on a slab in our DFT code, with a search for lower electronic states, 2 runs (96 to 102 atoms): 39 to 50 s each on 16 vCPUs (AMD EPYC).", "searches for saddles and their ends with a learned potential, and not DFT (102 atoms): 16 s on one shared H100.", "rev-vdW-DF2 force constants of an adsorbate by finite differences in our DFT code (102 atoms): 769 s on 16 vCPUs (AMD EPYC)."]}